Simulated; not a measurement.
{"formula": "Ag3ZnIn2", "space_group": "C2/c", "property": "Bader charges", "method": {"name": "r²SCAN, with Bader's analysis of the density", "program": "our DFT code", "known_error": "In our tests on over 100 crystals, our DFT code's and VASP's mean charges of an element differed by 0.01 e in the median, and by about 0.3 e at most, in perchlorates, where our DFT code's match a calculation with all the electrons."}, "notes": ["A Bader charge is not an oxidation state: in a salt it's usually smaller, and in an alloy it also counts how the atoms share the space.", "Our own script averages the atoms' charges, and gives any maximum of the density on a bond between two like atoms of a non-metal or metalloid to those atoms.", "Electrons between the atoms, as in an electride, count as an atom's unless the density has a maximum there."], "structure": {"cell": {"a": 7.281, "b": 7.26, "c": 9.256, "beta": 111.15}, "sites": [["Ag", "4e", 0, 0.1731, 0.25], ["Ag", "8f", 0.1954, 0.4173, 0.0657], ["Zn", "4e", 0, 0.5406, 0.25], ["In", "8f", 0.1136, 0.1605, 0.6029]], "relaxed_in": "r²SCAN", "starting_structure": "a calculated one from the Alexandria database"}, "values": {"mean_charges_e": {"Ag": -0.24, "Zn": 0.16, "In": 0.29}, "mean_basin_volumes_Å3": {"Ag": 19.5, "Zn": 15.2, "In": 20.2}}, "ground_state": {"method": "r²SCAN", "program": "our DFT code", "energy_above_hull_meV_per_atom": 49, "magnetic_order": "none"}, "run_times": {"this_property": ["Our DFT code, r²SCAN single point with Bader charges (12 atoms, 432 k-points): 23 s on 16 vCPUs (AMD EPYC)."]}}